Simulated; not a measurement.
{"formula": "Pr2SnS5", "space_group": "Pbam", "property": "effective masses", "method": {"name": "r²SCAN without spin–orbit coupling or phonons, as the bare bands' conductivity masses, averaged over each edge's carriers at 300 K", "program": "Our DFT code and BoltzTraP2 26.3.1"}, "notes": ["A carrier's mass is the harmonic mean over directions.", "The distance to the next band is the least at one k-point, among the states within 0.1 eV of the edge.", "A density-of-states mass gives the effective density of states at 300 K, and can lie under the conductivity mass where a band isn't parabolic.", "Spin–orbit coupling on its heavy atoms can change the masses markedly.", "Real 4f levels, which are left out, can lie within the gap, and then take the place of a band edge.", "Coordinates of k are in the reciprocal axes of the conventional cell.", "The remaining notes are on the crystal's structure and ground state.", "Pr is calculated as trivalent, with its 4f electrons held in the core, so their moment and levels are left out. Its PAW file is pslibrary's, regenerated with an added f projector that was set by agreement with VASP.", "The ground state's band edges weren't searched for again with spin–orbit coupling, so its gap with that may be too wide. The ground state's two gaps alone don't show whether spin–orbit coupling has inverted the bands.", "The ground state's values with spin–orbit coupling are our DFT code's without it, plus the changes that VASP finds in r²SCAN, since our DFT code can't add it with our PAW files that hold 4f electrons in the core."], "caution": "Some of these results are doubtful; see the notes after them.", "values": {"electron_mass_mₑ": 0.21, "electron_masses_by_direction_mₑ": {"along c": 0.2, "along b": 0.21, "along a": 0.23}, "electron_density_of_states_mass_mₑ": 0.19, "effective_density_of_conduction_states_at_300_K_per_cm3": 2.1e+18, "conduction_bottom_at": "Γ", "distance_to_the_next_conduction_band_eV": 0.89, "hole_mass_mₑ": 0.8, "hole_masses_by_direction_mₑ": {"along a": 0.59, "along c": 0.68, "along b": 1.8}, "hole_density_of_states_mass_mₑ": 1.3, "effective_density_of_valence_states_at_300_K_per_cm3": 3.9e+19, "valence_top_at": "near k = (0, 0, 0.13)", "distance_to_the_next_valence_band_eV": 0.11}, "structure": {"cell": {"a": 7.935, "b": 11.381, "c": 3.97}, "sites": [["Pr", "4g", 0.0603, 0.3293, 0], ["Sn", "2b", 0, 0, 0.5], ["S", "2d", 0, 0.5, 0.5], ["S", "4g", 0.1811, 0.0776, 0], ["S", "4h", 0.1532, 0.8017, 0.5]], "relaxed_in": "r²SCAN", "starting_structure": "a measured one from the Crystallography Open Database"}, "ground_state": {"method": "r²SCAN", "program": "our DFT code", "energy_above_hull_meV_per_atom": 0, "magnetic_order_without_4f_moments": "none"}, "notes_on_the_results": {"notes": ["The gap of these bands, 0.16 eV, is well under HSE06's, 0.58, so a light band's mass is probably too light.", "The remaining notes are on the crystal's structure and ground state.", "In r²SCAN, a gap as narrow as this crystal's is often half the real one, or less."], "on_the_method": {"known_error": "These bands' gap is far from HSE06's, which our tests don't cover, and a light band's mass can then be off by a factor of two or more."}}, "run_times": {"this_property": ["Our DFT code, r²SCAN single point with band energies, 6 runs (16 atoms, 60 k-points): from 8 s (bands at 40 k-points) to 24 s (bands at 247 k-points) on 16 vCPUs, summing to 78 s.", "Our DFT code, r²SCAN single point with band energies (16 atoms, 60 k-points, bands at 1 k-point): 8 s on 4 vCPUs (AMD EPYC).", "BoltzTraP2, band interpolation and Boltzmann transport (16 atoms, 3 bands, 489 irreducible k-points): 9 s on 4 vCPUs (AMD EPYC).", "Together these used 22 vCPU-minutes."]}}